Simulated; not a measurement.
{"formula": "CaMg3", "space_group": "Fm-3m", "property": "optical response and colour of a metal", "method": {"name": "r²SCAN", "program": "dft", "known_error": "In our tests on 21 metals, its reflectance near 633 nm missed the measured one by 4 percentage points in the median, but by 19 to 28 in copper, TiN and AuAl₂, and in an earlier test by 38 in VN."}, "notes": ["The spectrum is that of independent particles, without local fields or spin–orbit coupling. The free electrons' damping isn't calculated, but taken as 0.1 eV. The transitions between bands are smeared by 0.1 eV, and their lifetimes, which would smooth peaks and dips, are left out.", "A reflectance is a flat surface's at normal incidence, and the colour is that of its mirror reflection in daylight. They and ε are means over polarisations. The film is free-standing and has that mean ε, and the sunlight is AM1.5G. The sphere is far smaller than the wavelength, and a value for a range is a mean over photon energy. The dip is the lowest clear local minimum from 390 to 750 nm, and its place is only rough.", "The lowest plasmon is taken as the first energy at which ε₁ rises through zero with an ε₂ under 2, or under 5 if that zero is sharp. The strongest peak of energy loss can lie far higher. Over 8 eV ε₁ often grazes zero, so the plasmon can be many eV wide, and another zero could have counted. Its energy hasn't been tested against measurement."], "caution": "The crystal's structure or ground state is in some doubt; see the notes after the results.", "structure": {"cell": {"a": 7.462}, "sites": [["Ca", "4a", 0, 0, 0], ["Mg", "4b", 0.5, 0.5, 0.5], ["Mg", "8c", 0.25, 0.25, 0.25]], "relaxed_in": "r²SCAN", "starting_structure": "a calculated one from the Materials Project"}, "values": {"unscreened_plasma_energy_of_free_electrons_eV": 5.05, "lowest_plasmon_eV": 10.35, "interband_onset_eV": null, "reflectance_percent": {"450 nm": 72, "550 nm": 72, "633 nm": 72, "650 nm": 72}, "permittivity_at_633_nm": {"ε1": -15, "ε2": 17}, "dip_in_reflectance": {"wavelength_nm": 390, "reflectance_percent": 66}, "interband_ε2": {"0.5 eV": 26, "0.75 eV": 55, "1 eV": 45, "1.25 eV": 34, "1.5 eV": 24, "2 eV": 16, "3 eV": 5.9, "5 eV": 1.5}, "plasmonic_quality_−ε1/ε2_at_633_nm": 0.93, "colour_CIELAB": {"L*": 88, "a*": -1, "b*": 0, "C*": 1}, "sunlight_absorbed_by_an_opaque_piece_percent": 27, "daylight_through_a_10_nm_film_percent": 26, "absorption_of_a_small_sphere_in_water_um2_per_um3": {"400 to 700 nm": 18, "700 to 1350 nm": 3.9}, "mean_interband_ε2_from_800_to_2500_nm": 39}, "ground_state": {"method": "r²SCAN", "program": "dft", "energy_above_hull_meV_per_atom": 44, "magnetic_order": "none"}, "notes_on_the_results": {"notes": ["With the transitions between bands, the lowest plasmon lies at 10.35 eV, where the mean ε₁ rises through zero and ε₂, with the free electrons' part, is 0.09.", "Up to 8 eV, the mean ε₂ of the transitions between bands has a local peak of 54 at 0.8 eV. It is already over 1 at 0.3 eV, the lowest energy that is looked at, so no onset is given. A clear window, in which it stays under 1 just above the plasmon, is looked for only where the plasmon lies under 5 eV.", "The absorption of a small sphere of it in water has no strong, clear peak between 0.5 and 5 eV, but rises to 335 μm² per μm³ by 5 eV. The sphere's plasmon needs ε₁ near −3.5 and a small ε₂.", "The remaining notes are on the crystal's structure and ground state.", "Learned potentials relaxed some other structures of this formula and put them higher, and DFT didn't calculate them, so one may still be lower."]}, "run_times": {"this_property": ["r²SCAN single point with independent-particle optics (4 atoms, 8×8×8 k-mesh, 56 bands, k·p interpolation between the k-points): 18 s on 4 vCPUs (AMD EPYC)."]}}